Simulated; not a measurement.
{"formula": "MgC2S2O6F6", "space_group": "R-3", "property": "Seebeck coefficient against doping and temperature", "of": {"carriers": "holes"}, "method": {"name": "Boltzmann equation at a constant relaxation time, on r²SCAN's bands with spin–orbit coupling and without rVV10", "program": "The DFT code and BoltzTraP2 26.3.1", "known_error": "In our only tests with gaps over 1 eV in r²SCAN, on three oxides and TiCoSb, whose gaps reach 2.2 eV, it fell short of all 14 measured coefficients, typically by a third. Our checks add no k-points between the lines that a note describes, so a value can occasionally be off by several times what they show, above all where many bands cross near an edge, as in a supercell."}, "notes": ["Each mass is that of one parabolic band with as many holes and the same conductivity or Seebeck coefficient.", "The values without an axis are for grains of all orientations side by side.", "While one sign of carrier conducts, the coefficient depends on how the relaxation time changes with energy, and not on its length. The second set of values has scattering in proportion to the density of states, which in doped crystals missed measurements by more, nearly always falling short, and sometimes had the wrong sign.", "Doping only moves the Fermi level in the static crystal's bands, which is crude at 10²¹ per cm³. Phonon drag and polarons are left out, and whether the crystal can be so doped or so heated isn't calculated.", "The remaining notes are on the crystal's structure and ground state.", "The gap in r²SCAN+rVV10 is typically 20 to 30% too narrow, by our tests."], "caution": "Some of these results are doubtful; see the notes after them.", "values": {"net_doping_per_cm3": [1e+18, 1e+19, 1e+20, 1e+21], "seebeck_coefficient_microvolt_per_K": {"300 K": [858, 660, 461, 261], "600 K": [879, 680, 482, 281], "900 K": [885, 686, 488, 286]}, "seebeck_coefficient_with_scattering_by_density_of_states_microvolt_per_K": {"300 K": [899, 701, 502, 304], "600 K": [950, 752, 553, 353], "900 K": [958, 760, 562, 361]}, "seebeck_coefficient_by_axis_microvolt_per_K": {"a": {"300 K": [856, 657, 458, 258], "600 K": [876, 678, 479, 278], "900 K": [884, 685, 486, 285]}, "c": {"300 K": [923, 725, 527, 331], "600 K": [918, 719, 520, 318], "900 K": [901, 703, 504, 301]}}, "conductivity_over_relaxation_time_1e18_per_ohm_m_s": {"300 K": [0.0021, 0.021, 0.21, 2.0], "600 K": [0.0019, 0.019, 0.19, 1.9], "900 K": [0.0017, 0.017, 0.17, 1.7]}, "conductivity_over_relaxation_time_by_axis_1e18_per_ohm_m_s": {"a": {"300 K": [0.003, 0.03, 0.3, 2.9], "600 K": [0.0027, 0.027, 0.26, 2.6], "900 K": [0.0024, 0.024, 0.24, 2.4]}, "c": {"300 K": [0.00024, 0.0024, 0.024, 0.25], "600 K": [0.00034, 0.0034, 0.035, 0.36], "900 K": [0.00036, 0.0036, 0.036, 0.36]}}, "fermi_level_below_the_valence_band_top_eV": {"300 K": [-0.21, -0.15, -0.09, -0.03], "600 K": [-0.45, -0.33, -0.21, -0.09], "900 K": [-0.69, -0.51, -0.34, -0.15]}, "conductivity_mass_in_electron_masses": {"300 K": [14, 14, 14, 14], "600 K": [15, 15, 15, 15], "900 K": [16, 16, 16, 17]}, "seebeck_mass_in_electron_masses": {"300 K": [17, 17, 17, 16], "600 K": [9.9, 9.9, 9.8, 9.4], "900 K": [6.9, 6.9, 6.9, 6.6]}, "highest_power_factor_over_relaxation_time_1e10_W_per_m_K2_s": {"300 K": 14, "600 K": 15, "900 K": 14}, "doping_at_that_power_factor_per_cm3": {"300 K": 1e+21, "600 K": 1e+21, "900 K": 1e+21}, "seebeck_coefficient_at_that_power_factor_microvolt_per_K": {"300 K": 261, "600 K": 281, "900 K": 286}, "gap_of_these_bands_eV": 7.77}, "structure": {"cell": {"a": 4.942, "c": 30.427}, "sites": [["Mg", "3a", 0, 0, 0], ["C", "6c", 0, 0, 0.2211], ["S", "6c", 0, 0, 0.2817], ["O", "18f", 0.0301, 0.4039, 0.3734], ["F", "18f", 0.0294, 0.2671, 0.2066]], "relaxed_in": "r²SCAN+rVV10", "starting_structure": "a calculated one from the Materials Cloud three-dimensional crystals database, as copied in the data set Massive Atomic Diversity"}, "ground_state": {"method": "r²SCAN+rVV10", "program": "dft", "energy_above_hull_meV_per_atom": 144, "magnetic_order": "none"}, "notes_on_the_results": {"notes": ["The holes are so heavy that they may hop rather than move in bands, which the calculation assumes.", "The bands have a gap of 7.77 eV, against a gap of 7.77 eV without spin–orbit coupling.", "Within 0.3 eV of their top, the valence bands have maxima at the zone-boundary point k = (0, 0.5, 1) (one valley) and at a point near k = (0.67, −0.33, 0.5) (2 valleys, 0.02 eV lower). Here k is in the reciprocal axes of the conventional cell. Valleys with a barrier of under 15 meV between them count as one. Where two bands cross, the interpolation can make the crossing look like a valley.", "The sums count the calculated bands' states within 1.2 eV of the band edges, with BoltzTraP2's limit on the Fermi function's argument (fd._FD_XMAX) set to 60. For the second set, our script finds the mean squared velocity at each energy in bins of 0.005 meV, on up to eight randomly shifted k-meshes.", "BoltzTraP2 interpolated the bands from 441 k-points that symmetry leaves distinct, and misses further points near the edges by about 1 meV. The crystal's lattice planes lie up to 10.1 Å apart, so each k-point near a band edge was put on a line of 16 across the zone, at right angles to those planes. As a check, the sums were repeated with lines of half as many, and with a Fourier series that is smoother from one line to the next, each time with other random shifts. That changes the given tables of Seebeck coefficients and conductivities by 1% or less, with a coefficient's size taken as at least 86 μV/K and at most 500.", "The highest power factor is sought among the dopings of 10¹⁷ to 10²¹ per cm³ that give the coefficient the carriers' own sign, and leave the Fermi level within 0.5 eV of the gap. At 300, 600 and 900 K it is still rising at one of those limits."]}, "run_times": {"this_property": ["r²SCAN single point (17 atoms, 49 k-points): 7 s on 4 vCPUs (AMD EPYC).", "r²SCAN single point (17 atoms, 242 k-points): 6 s on 16 vCPUs (AMD EPYC).", "r²SCAN single point with band energies (17 atoms, 49 k-points, bands at 69 k-points): 6 s on 16 vCPUs (AMD EPYC).", "r²SCAN single point with band energies (17 atoms, 49 k-points, bands at 10 k-points): 8 s on 4 vCPUs (AMD EPYC).", "r²SCAN+SOC single point with band energies, 2 runs (17 atoms, 49 k-points): 14 s (bands at 69 k-points) and 17 s (bands at 42 k-points) on 16 vCPUs (AMD EPYC).", "r²SCAN+SOC single point with band energies, 2 runs (17 atoms, 49 k-points, bands at 188 k-points): 38 to 57 s each on 16 vCPUs (Intel Xeon).", "BoltzTraP2, band interpolation and Boltzmann transport, 3 runs (17 atoms, 13 bands): from 50 s (221 irreducible k-points) to 61 s (441 irreducible k-points) on 4 vCPUs (Intel Xeon), summing to 2.7 min.", "BoltzTraP2, band interpolation and search for valleys (17 atoms, 13 bands, 71 irreducible k-points): 2 s on 4 vCPUs (Intel Xeon).", "Together these used 49 vCPU-minutes."]}}